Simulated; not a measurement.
{"series": "WO2* → WO* + O*, on the clean faces of conductors", "what_changes": "the face", "about": "These values are gathered from the members' own records, and the series may have further members that aren't given here. A pair of members is compared in the methods that have both. The methods disagree on it if two put it in opposite orders, each by more than any stated margin, and it's otherwise too close to tell if one is within that margin. Signs are counted likewise. A percentage is null where the mean size is within the margin. Agreement between methods doesn't show that they're right.", "quantities": [{"quantity": "the reaction's energy, in eV", "methods_and_checks": ["Plane-wave PAW DFT. rev-vdW-DF2 made the structures and vibrations, from starts that learned potentials proposed, and r²SCAN+rVV10, optB88-vdW and RPBE are single points on those structures. optB88-vdW is close kin to rev-vdW-DF2, so their agreement shows little, and RPBE has no dispersion, so it binds large fragments too weakly. A star marks what is adsorbed. Each fragment is alone in its cell on a clean face, where a film that grows is crowded and rough. Energies are electronic, with no zero-point energy unless they say so. Against 9 binding energies of H, O and small molecules on Ru, Rh and Ir, derived from measurements, the mean absolute error was 0.33 eV (29% of the mean size) in rev-vdW-DF2, 0.49 (43%) in r²SCAN+rVV10, 0.33 (29%) in optB88-vdW and 0.29 (25%) in RPBE. In rev-vdW-DF2, all of them were too strong. RPBE's error is mostly that of NH₃ and two alkanes, which it binds too weakly or not at all. In rev-vdW-DF2, 7 differences between them of over 0.2 eV (0.61 on average) were 25% off, and 100% had the right sign. So rev-vdW-DF2 missed our pass mark (0.2 eV and 25%, with differences under 50% off and 85% right in sign). Trends between faces are barely tested. No measured case had a halogen, a precursor or a large ligand, or was on Mo or a compound. In all 26 whole reactions that were checked against tabulated enthalpies (of metal halides, carbonyls and RuO₄), all four methods put the way from the gaseous precursor to the film too far uphill, by a mean 1.6 to 1.9 eV a molecule (47% to 57% of the mean size). Their spread doesn't show this error, and how it's shared among the steps is unknown."], "members": [{"member": "W(110)", "rev-vdW-DF2": 0.2, "r²SCAN+rVV10": 0.16, "optB88-vdW": 0.25, "RPBE": 0.31}, {"member": "tetragonal WSi₂(112)", "note": "WO2* moves distant atoms of the slab by up to 0.41 Å, so its energy may include a change of the face itself. O* moves distant atoms of the slab by up to 0.49 Å, so its energy may include a change of the face itself.", "rev-vdW-DF2": 0.23, "r²SCAN+rVV10": 0.24, "optB88-vdW": 0.2, "RPBE": 0.11}], "agreement": {"margin": 0.05, "all methods but RPBE": {"on_each_member's_sign": {"agree": 2, "disagree": 0}, "on_each_pair's_order": {"agree": 0, "disagree": 0, "too_close_to_tell": 1}}, "all methods": {"on_each_member's_sign": {"agree": 2, "disagree": 0}, "on_each_pair's_order": {"agree": 0, "disagree": 1}}, "r²SCAN+rVV10 against rev-vdW-DF2": {"on_each_member's_sign": {"agree": 2, "disagree": 0}, "on_each_pair's_order": {"agree": 0, "disagree": 0, "too_close_to_tell": 1}, "mean_difference": -0.015, "mean_absolute_difference_as_percent_of_the_mean_size": 11.6, "mean_absolute_difference_in_changes_between_members_as_percent_of_their_mean_size": null}, "optB88-vdW against rev-vdW-DF2": {"on_each_member's_sign": {"agree": 2, "disagree": 0}, "on_each_pair's_order": {"agree": 0, "disagree": 0, "too_close_to_tell": 1}, "mean_difference": 0.01, "mean_absolute_difference_as_percent_of_the_mean_size": 18.6, "mean_absolute_difference_in_changes_between_members_as_percent_of_their_mean_size": null}, "RPBE against rev-vdW-DF2": {"on_each_member's_sign": {"agree": 2, "disagree": 0}, "on_each_pair's_order": {"agree": 0, "disagree": 0, "too_close_to_tell": 1}, "mean_difference": -0.005, "mean_absolute_difference_as_percent_of_the_mean_size": 53.5, "mean_absolute_difference_in_changes_between_members_as_percent_of_their_mean_size": null}}}, {"quantity": "the barrier, as the rise from the reactants to the highest of them, the top and the products, in eV", "methods_and_checks": ["Plane-wave PAW DFT. rev-vdW-DF2 made the structures and vibrations, from starts that learned potentials proposed, and r²SCAN+rVV10, optB88-vdW and RPBE are single points on those structures. optB88-vdW is close kin to rev-vdW-DF2, so their agreement shows little, and RPBE has no dispersion, so it binds large fragments too weakly. A star marks what is adsorbed. Each fragment is alone in its cell on a clean face, where a film that grows is crowded and rough. Energies are electronic, with no zero-point energy unless they say so. Against 15 barriers of small molecules on Ru, Rh, Ir and NiAl, derived from measurements (three are those of functionals that match molecular beams, one of them RPBE), the mean absolute error was 0.41 eV (46% of the mean size) in rev-vdW-DF2, 0.50 (55%) in r²SCAN+rVV10, 0.35 (39%) in optB88-vdW and 0.16 (18%) in RPBE. On average rev-vdW-DF2 put the 7 from the gas 0.56 eV (77%) too low, the 5 splittings on the surface 0.29 eV (31%) too low and the 3 recombinations 0.28 eV (22%) too high. In rev-vdW-DF2, 29 differences between them of over 0.2 eV (0.87 on average) were 58% off, and 86% had the right sign. So rev-vdW-DF2 missed our pass mark (0.2 eV and 25%, with differences under 50% off and 85% right in sign). RPBE met it. Trends between faces are barely tested. No measured case had a halogen, a precursor or a large ligand, or was on Mo or a silicide. In all 26 whole reactions that were checked against tabulated enthalpies (of metal halides, carbonyls and RuO₄), all four methods put the way from the gaseous precursor to the film too far uphill, by a mean 1.6 to 1.9 eV a molecule (47% to 57% of the mean size). Their spread doesn't show this error, and how it's shared among the steps is unknown."], "members": [{"member": "W(110)", "rev-vdW-DF2": 0.91, "r²SCAN+rVV10": 0.86, "optB88-vdW": 0.95, "RPBE": 1.16}, {"member": "tetragonal WSi₂(112)", "note": "WO2* moves distant atoms of the slab by up to 0.41 Å, so its energy may include a change of the face itself. O* moves distant atoms of the slab by up to 0.49 Å, so its energy may include a change of the face itself.", "rev-vdW-DF2": 1.4, "r²SCAN+rVV10": 1.59, "optB88-vdW": 1.37, "RPBE": 1.36}], "agreement": {"margin": 0.05, "all methods but RPBE": {"on_each_member's_sign": {"agree": 2, "disagree": 0}, "on_each_pair's_order": {"agree": 1, "disagree": 0}}, "all methods": {"on_each_member's_sign": {"agree": 2, "disagree": 0}, "on_each_pair's_order": {"agree": 1, "disagree": 0}}, "r²SCAN+rVV10 against rev-vdW-DF2": {"on_each_member's_sign": {"agree": 2, "disagree": 0}, "on_each_pair's_order": {"agree": 1, "disagree": 0}, "mean_difference": 0.07, "mean_absolute_difference_as_percent_of_the_mean_size": 10.4, "mean_absolute_difference_in_changes_between_members_as_percent_of_their_mean_size": 49.0}, "optB88-vdW against rev-vdW-DF2": {"on_each_member's_sign": {"agree": 2, "disagree": 0}, "on_each_pair's_order": {"agree": 1, "disagree": 0}, "mean_difference": 0.005, "mean_absolute_difference_as_percent_of_the_mean_size": 3.0, "mean_absolute_difference_in_changes_between_members_as_percent_of_their_mean_size": 14.3}, "RPBE against rev-vdW-DF2": {"on_each_member's_sign": {"agree": 2, "disagree": 0}, "on_each_pair's_order": {"agree": 1, "disagree": 0}, "mean_difference": 0.105, "mean_absolute_difference_as_percent_of_the_mean_size": 12.6, "mean_absolute_difference_in_changes_between_members_as_percent_of_their_mean_size": 59.2}}}]}